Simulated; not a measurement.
{"formula": "SrLa2Al2O7", "space_group": "I4/mmm", "property": "point defect", "of": {"defect": "Sr on La's site"}, "method": {"name": "HSE06 supercell at one k-point, with the atoms held where r²SCAN left them after a search in PBEsol, and corrected for its size", "program": "VASP 6.6.1, with our DFT code for the band gap and the permittivities, and pydefect 0.10.1 for the correction", "known_error": "This sort of defect wasn't checked systematically, but donors' levels deeper than 0.1 eV were 0.3 eV from measured ones on average, and anion vacancies' 0.5 eV; it binds localised holes less deeply than our study in r²SCAN, by up to 2 eV in the widest gaps."}, "notes": ["Charges from +1 to −1 were calculated, in a supercell of 108 atoms whose images lie 11.3 Å apart. There, at one mean-value k-point, away from Γ, VASP relaxed nine defect structures with PBEsol, and then, with r²SCAN, the best at each charge that the defect held. A relaxation stops, often at its first step in the second functional, once it is predicted to gain under 4 meV more in the first or 8 meV in the second, and that gain is counted. One that runs out of steps may have up to 50 meV left. The size correction (after Kumagai and Oba) uses a static permittivity of 20 to 26 by axis.", "Only the nearest neighbours are listed, so longer bonds may be left out.", "The remaining notes are on the crystal's structure and ground state.", "The gap in r²SCAN is typically 20 to 30% too narrow, by our tests."], "caution": "Some of these results are doubtful; see the notes after them.", "values": {"host_band_gap_eV": 4.38, "stable_charges": [0, -1], "further_charges_may_be_stable": true, "transition_levels": [{"charges": "0/-1", "above_valence_band_eV": null, "below_conduction_band_eV": null}]}, "structure": {"cell": {"a": 3.751, "c": 20.582}, "sites": [["Sr", "2a", 0, 0, 0], ["La", "4e", 0, 0, 0.1801], ["Al", "4e", 0, 0, 0.4107], ["O", "2b", 0, 0, 0.5], ["O", "4e", 0, 0, 0.2992], ["O", "8g", 0, 0.5, 0.099]], "relaxed_in": "r²SCAN", "starting_structure": "a calculated one from the Materials Project"}, "ground_state": {"method": "r²SCAN", "program": "our DFT code", "energy_above_hull_meV_per_atom": 8, "magnetic_order": "none"}, "notes_on_the_results": {"notes": ["VASP then ran HSE06 on two of the defect's structures and on the perfect cell, with the atoms held. Those are the states that were stable in r²SCAN or might become so, and the hybrid hasn't tested any other charge. The valence-band top is the perfect cell's highest level, moved by r²SCAN's step from its k-point to the true top, and the gap of 4.4 eV is HSE06's by our DFT code.", "As the Fermi level rises through the gap, the defect's charge goes from 0 to −1. (0/−1) isn't settled: at a charge of 0, the study in r²SCAN, with self-interaction taken out, traps its hole, and the hybrid binds it less than that study does, and by under 0.6 eV if at all, on a structure from that study. It isn't known whether the defect can turn positive.", "Counting from the valence-band top, the study from r²SCAN's energies, in the same gap, has (0/−1) at 0.74 eV. That study's energy at a charge of 0 isn't plain r²SCAN's, whose self-interaction tends to spread a carrier. The trapped hole's energy is taken from its orbital, as calculated in the same structure without that carrier.", "At a charge of −1, it has 9 O at 2.55 to 2.76 Å, where La had 9 O at 2.45 to 2.69 Å.", "With self-interaction taken out, the study in r²SCAN traps a hole 0.74 eV from the valence-band top, at a charge of 0. Methods can differ by half an eV or more on such a carrier, even on one structure.", "Much of the conduction-band bottom lies on La, whose 4f levels r²SCAN misplaces, so the defect's levels are less sure than usual.", "These further numbers aren't settled. A state at a charge of 0 isn't counted, since a carrier is bound less than in r²SCAN with its self-interaction taken out. If it is counted, then by HSE06's own states, at 0 and −1, (0/−1) lies 0.27 eV above the valence-band top.", "No starting structure put a second hole into the first one's distortion, so a state with two may lie lower than any here, which would deepen its level or add one.", "HSE06 often makes so wide a gap too narrow, by a few tenths of an eV or, in the widest, by over 2 eV, so levels may lie further from one edge or both than is given, and one just inside the true gap may be missed."]}, "run_times": {"this_property": ["Our DFT code, r²SCAN single point (12 atoms, 72 k-points): 7 s on 4 vCPUs (Intel Xeon Platinum 8488C).", "Our DFT code, HSE06 single point with band energies (12 atoms, 49 k-points, bands at 4 k-points): 49 s on 16 vCPUs (AMD EPYC).", "Our DFT code, r²SCAN single point with band energies (12 atoms, 144 k-points, bands at 4 k-points): 8 s on 4 vCPUs (Intel Xeon).", "Our DFT code, r²SCAN DFPT Γ-point phonons, permittivity and Born charges with their ground state (12 atoms, 72 k-points, further k-points of its own for the field's response): 82 s on 4 vCPUs (Intel Xeon Platinum 8124M).", "pydefect, finite-size charge corrections, 17 runs: 2 to 5 s each on 4 vCPUs, summing to 52 s.", "Its runs, timed or not, include those on the perfect crystal, and the semilocal search for the defect's structures."]}}